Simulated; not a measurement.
{"formula": "La2CoNiC", "space_group": "P4/mmm", "property": "orbital make-up of the electronic states", "method": {"name": "r²SCAN, with Löwdin's projections of the states", "program": "our DFT code", "known_error": "In our tests on 61 crystals, our DFT code and VASP agreed within 0.05 eV on a centre and 1 point on a share nine times in ten, but another choice of orbitals often changes a share by 10 to 60% of itself, and typically moves a centre by 0.1 eV, or by 0.3 for an early metal's d and 0.7 for a metal's p."}, "notes": ["Our DFT code projects the states on free atoms' orbitals, made orthogonal by Löwdin's method, and our own script averages over energy, so counts and shares are approximate.", "A shell's centre is the mean energy of the middle 80% of its filled states, over all its element's atoms, and its marks are the means around their 10% and 90% points. Its count includes its share of the bonds, so a formally empty shell has one too.", "Energies are from the Fermi level, and states are counted down to −12 eV, or −17 for La 5d and C 2p. A shell may have gaps between its marks, so its centre is a mean and needn't be a level. Weight in a distant band can pull a mark far out, and the centre too.", "Densities of states are of both spins, and are converged to about 5%, except beside narrow peaks and in dips. Those at the Fermi level are averaged over about 0.1 eV, so beside a steep edge they take in its tail.", "The rest of the states lies in shells that aren't named, such as most elements' outer s, or in no orbital, as between the atoms. Most metals' empty p shells aren't projected on, so their neighbours' counts and shares take in part of that weight.", "The d shell of La is wide enough to take in part of the neighbours' states, so its weight in the filled states and at the Fermi level can be too high.", "The f shell of La is empty in the free atom, so its count is mixed in from other states, and its weight in the filled states and at the Fermi level depends much on the projection.", "The remaining notes are on the crystal's structure and ground state.", "r²SCAN puts the magnetic metals Cr, Fe and Co too low in energy beside many of their compounds, so one that has been made can seem unstable, most of all where that element is among its competing phases.", "r²SCAN can give a metal moments that are too large, or that the real one lacks, and can choose the wrong order."], "structure": {"cell": {"a": 5.271, "c": 3.6}, "sites": [["La", "2e", 0, 0.5, 0.5], ["Co", "1a", 0, 0, 0], ["Ni", "1c", 0.5, 0.5, 0], ["C", "1b", 0, 0, 0.5]], "relaxed_in": "r²SCAN", "starting_structure": "a calculated one from the Alexandria database"}, "values": {"filled_shells": {"La 5d": {"electrons_per_atom": 2.2, "centre_eV": -2.14, "lower_mark_eV": -6.1, "upper_mark_eV": -0.6}, "La 4f": {"electrons_per_atom": 0.2, "centre_eV": -1.6, "lower_mark_eV": -4.2, "upper_mark_eV": -0.5}, "Co 3d": {"electrons_per_atom": 7.7, "centre_eV": -2.18, "lower_mark_eV": -4.3, "upper_mark_eV": -0.8}, "Ni 3d": {"electrons_per_atom": 8.9, "centre_eV": -1.3, "lower_mark_eV": -1.8, "upper_mark_eV": -0.8}, "C 2p": {"electrons_per_atom": 3.3, "centre_eV": -3.03, "lower_mark_eV": -5.2, "upper_mark_eV": -1.0}}, "states_at_the_fermi_level_per_eV_per_atom": 0.48, "mean_states_per_eV_per_atom_in_ranges_from_the_fermi_level": {"−1.5 to 0 eV": 1.52, "−0.3 to 0 eV": 0.42, "0 to 0.3 eV": 0.5, "0 to 1.5 eV": 0.81}, "shares_at_the_fermi_level_percent": {"La 5d": 38, "Co 3d": 21, "Ni 3d": 17, "La 4f": 4, "C 2p": 3, "the rest": 16}, "states_at_the_fermi_level_per_eV_per_atom_of_its_element": {"La 5d": 0.46, "La 4f": 0.043, "Co 3d": 0.51, "Ni 3d": 0.41, "C 2p": 0.076}}, "ground_state": {"method": "r²SCAN", "program": "our DFT code", "energy_above_hull_meV_per_atom": 98, "magnetic_order": "antiferromagnetic"}, "notes_on_the_results": {"notes": ["Within 1.5 eV of the Fermi level the density of states, per eV and atom and averaged over about 0.1 eV, is highest (3.69) at −1.20 eV. It stays above half of that from −1.93 to −1.02 eV, which reaches beyond those 1.5 eV. Within 1.5 eV of the Fermi level it is lowest (0.39) at −0.20 eV."]}, "run_times": {"this_property": ["Our DFT code, r²SCAN single point with density of states (10 atoms, 245 k-points, 1,521-point k-mesh for the density of states, spin-polarised): 20 s on 16 vCPUs (AMD EPYC)."]}}